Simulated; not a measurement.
{"series": "Loss of an alkene from X in InCl2X, in the gas", "what_changes": "the ligand X", "about": "These values are gathered from the members' own records, and the series may have further members that aren't given here. A pair of members is compared in the methods that have both. The methods disagree on it if two put it in opposite orders, each by more than any stated margin, and it's otherwise too close to tell if one is within that margin. Signs are counted likewise. A percentage is null where the mean size is within the margin. Agreement between methods doesn't show that they're right.", "quantities": [{"quantity": "the reaction's enthalpy at 298 K, in kJ/mol", "methods_and_checks": ["Single points, in Gaussian bases, on PBE0-D3(BJ) structures, with shared vibrational and spin–orbit terms. CCSD(T) is in a triple-zeta basis, with MP2's correction to quadruple zeta. A member may never have been made. The check that follows covers only the members that are marked as within it. On 16 measured enthalpies of reductive elimination (of H2, CH4, SiH4 or a halogen, mostly from groups 13 and 14), ωB97M-V is off by a mean of 11 kJ/mol (3.7%), and passes the marks that were set beforehand."], "members": [{"member": "InCl2(NHEt) (X = NHEt, ethylamido)", "ωB97M-V": 64.3, "PBE0-D3(BJ)": 79.5, "r²SCAN-D4": 70.4, "ωB97M(2)": 67.3, "CCSD(T)": 62.5}, {"member": "InCl2(NHiPr) (X = NHiPr, isopropylamido)", "note": "ωB97M-V's barrier is 28 kJ/mol above CCSD(T)'s 278 (both electronic), so the main value is unsure. Its own record has more doubts.", "ωB97M-V": 66.2, "PBE0-D3(BJ)": 77.2, "r²SCAN-D4": 69.6, "ωB97M(2)": 69.8, "CCSD(T)": 66.4}, {"member": "InCl2(NHtBu) (X = NHtBu, tert-butylamido)", "note": "ωB97M-V's barrier is 27 kJ/mol above CCSD(T)'s 284 (both electronic), so the main value is unsure. Its own record has more doubts.", "ωB97M-V": 65.4, "PBE0-D3(BJ)": 71.9, "r²SCAN-D4": 65.7, "ωB97M(2)": 70.0, "CCSD(T)": 67.9}, {"member": "InCl2(NEtMe) (X = NEtMe, ethylmethylamido)", "ωB97M-V": 81.8, "PBE0-D3(BJ)": 95.2, "r²SCAN-D4": 87.9, "ωB97M(2)": 84.8, "CCSD(T)": 79.2}, {"member": "InCl2(NEt2) (X = NEt2, diethylamido)", "note": "The DFT code warned of the saddle in ωB97M-V (changed spin), so that method's value is less sure. Its own record has more doubts.", "ωB97M-V": 76.8, "PBE0-D3(BJ)": 89.6, "r²SCAN-D4": 81.5, "ωB97M(2)": 79.7, "CCSD(T)": 74.4}, {"member": "InCl2(NiPr2) (X = NiPr2, diisopropylamido)", "ωB97M-V": 71.2, "PBE0-D3(BJ)": 79.0, "r²SCAN-D4": 70.7, "ωB97M(2)": 74.4, "CCSD(T)": 70.6}, {"member": "InCl2(OEt) (X = OEt, ethoxo)", "ωB97M-V": 53.4, "PBE0-D3(BJ)": 66.9, "r²SCAN-D4": 61.5, "ωB97M(2)": 55.4, "CCSD(T)": 50.2}, {"member": "InCl2(OtBu) (X = OtBu, tert-butoxo)", "ωB97M-V": 64.2, "PBE0-D3(BJ)": 68.8, "r²SCAN-D4": 67.3, "ωB97M(2)": 67.7, "CCSD(T)": 64.8}, {"member": "InCl2(StBu) (X = StBu, tert-butanethiolato)", "ωB97M-V": 76.4, "PBE0-D3(BJ)": 85.5, "r²SCAN-D4": 77.6, "ωB97M(2)": 80.9, "CCSD(T)": 79.1}], "agreement": {"margin": 4.0, "all methods": {"on_each_member's_sign": {"agree": 9, "disagree": 0}, "on_each_pair's_order": {"agree": 22, "disagree": 2, "too_close_to_tell": 12}}, "PBE0-D3(BJ) against ωB97M-V": {"on_each_member's_sign": {"agree": 9, "disagree": 0}, "on_each_pair's_order": {"agree": 26, "disagree": 0, "too_close_to_tell": 10}, "mean_difference": 10.4, "mean_absolute_difference_as_percent_of_the_mean_size": 15.2, "mean_absolute_difference_in_changes_between_members_as_percent_of_their_mean_size": 43.2}, "r²SCAN-D4 against ωB97M-V": {"on_each_member's_sign": {"agree": 9, "disagree": 0}, "on_each_pair's_order": {"agree": 26, "disagree": 0, "too_close_to_tell": 10}, "mean_difference": 3.61, "mean_absolute_difference_as_percent_of_the_mean_size": 5.4, "mean_absolute_difference_in_changes_between_members_as_percent_of_their_mean_size": 34.8}, "ωB97M(2) against ωB97M-V": {"on_each_member's_sign": {"agree": 9, "disagree": 0}, "on_each_pair's_order": {"agree": 28, "disagree": 0, "too_close_to_tell": 8}, "mean_difference": 3.37, "mean_absolute_difference_as_percent_of_the_mean_size": 4.9, "mean_absolute_difference_in_changes_between_members_as_percent_of_their_mean_size": 9.3}, "CCSD(T) against ωB97M-V": {"on_each_member's_sign": {"agree": 9, "disagree": 0}, "on_each_pair's_order": {"agree": 26, "disagree": 0, "too_close_to_tell": 10}, "mean_difference": -0.511, "mean_absolute_difference_as_percent_of_the_mean_size": 2.7, "mean_absolute_difference_in_changes_between_members_as_percent_of_their_mean_size": 25.9}}}, {"quantity": "the saddle point's enthalpy over the separate reactants at 298 K, in kJ/mol", "methods_and_checks": ["Single points, in Gaussian bases, on PBE0-D3(BJ) structures, with shared vibrational and spin–orbit terms. CCSD(T) is in a triple-zeta basis, with MP2's correction to quadruple zeta. A member may never have been made. The check that follows covers only the members that are marked as within it. A check on 9 measured activation energies (of β-hydride elimination from alkyls of B, Al and Ga, and of the decay of SiH4, Si2H6 and GeH4) missed its marks, as only 5 gave a saddle in PBE0. With ωB97M-V added for such saddles, 9 of the same cases give one, and ωB97M-V is off by a mean of 10 kJ/mol (6.3%), and most on Si2H6, whose saddle lies under its products. Its changes between like molecules are 83% off, and too few are clear for a verdict."], "members": [{"member": "InCl2(NHEt) (X = NHEt, ethylamido)", "note": "PBE0-D3(BJ) gave no saddle here that could be followed down to both sides, so for this barrier the structures and vibrations of the saddle and the reactants are ωB97M-V's.", "ωB97M-V": 281.0, "PBE0-D3(BJ)": 253.7, "r²SCAN-D4": 238.8, "ωB97M(2)": 277.9, "CCSD(T)": 268.3}, {"member": "InCl2(NHiPr) (X = NHiPr, isopropylamido)", "note": "ωB97M-V's barrier is 28 kJ/mol above CCSD(T)'s 278 (both electronic), so the main value is unsure. In ωB97M-V, the saddle is a mixture of spins (⟨S²⟩ is 0.23, against 0.00 for a pure singlet), and its energy isn't corrected for that.", "ωB97M-V": 290.7, "PBE0-D3(BJ)": 251.6, "r²SCAN-D4": 231.9, "ωB97M(2)": 285.0, "CCSD(T)": 262.3}, {"member": "InCl2(NHtBu) (X = NHtBu, tert-butylamido)", "note": "ωB97M-V's barrier is 27 kJ/mol above CCSD(T)'s 284 (both electronic), so the main value is unsure. In ωB97M-V, the saddle is a mixture of spins (⟨S²⟩ is 0.24, against 0.00 for a pure singlet), and its energy isn't corrected for that.", "ωB97M-V": 295.0, "PBE0-D3(BJ)": 254.2, "r²SCAN-D4": 234.5, "ωB97M(2)": 290.5, "CCSD(T)": 268.4}, {"member": "InCl2(NEtMe) (X = NEtMe, ethylmethylamido)", "note": "PBE0-D3(BJ) gave no saddle here that could be followed down to both sides, so for this barrier the structures and vibrations of the saddle and the reactants are ωB97M-V's.", "ωB97M-V": 280.3, "PBE0-D3(BJ)": 256.6, "r²SCAN-D4": 242.2, "ωB97M(2)": 276.9, "CCSD(T)": 268.5}, {"member": "InCl2(NEt2) (X = NEt2, diethylamido)", "note": "The DFT code warned of the saddle in ωB97M-V (changed spin), so that method's value is less sure. The DFT code warned of the saddle in ωB97M(2) (changed spin), so that method's value is less sure. The DFT code warned of the saddle in r²SCAN-D4 (changed spin, unstable start), so that method's value is less sure.", "ωB97M-V": 284.4, "PBE0-D3(BJ)": 252.6, "r²SCAN-D4": 234.9, "ωB97M(2)": 278.6, "CCSD(T)": 264.5}, {"member": "InCl2(NiPr2) (X = NiPr2, diisopropylamido)", "ωB97M-V": 274.5, "PBE0-D3(BJ)": 249.1, "r²SCAN-D4": 231.2, "ωB97M(2)": 271.7, "CCSD(T)": 264.2}, {"member": "InCl2(OEt) (X = OEt, ethoxo)", "ωB97M-V": 252.8, "PBE0-D3(BJ)": 236.5, "r²SCAN-D4": 222.0, "ωB97M(2)": 252.2, "CCSD(T)": 250.7}, {"member": "InCl2(OtBu) (X = OtBu, tert-butoxo)", "ωB97M-V": 233.6, "PBE0-D3(BJ)": 222.5, "r²SCAN-D4": 205.0, "ωB97M(2)": 231.2, "CCSD(T)": 236.7}, {"member": "InCl2(StBu) (X = StBu, tert-butanethiolato)", "ωB97M-V": 200.2, "PBE0-D3(BJ)": 191.9, "r²SCAN-D4": 175.7, "ωB97M(2)": 209.0, "CCSD(T)": 213.8}], "agreement": {"margin": 4.0, "all methods": {"on_each_member's_sign": {"agree": 9, "disagree": 0}, "on_each_pair's_order": {"agree": 23, "disagree": 5, "too_close_to_tell": 8}}, "PBE0-D3(BJ) against ωB97M-V": {"on_each_member's_sign": {"agree": 9, "disagree": 0}, "on_each_pair's_order": {"agree": 24, "disagree": 1, "too_close_to_tell": 11}, "mean_difference": -24.9, "mean_absolute_difference_as_percent_of_the_mean_size": 9.4, "mean_absolute_difference_in_changes_between_members_as_percent_of_their_mean_size": 40.1}, "r²SCAN-D4 against ωB97M-V": {"on_each_member's_sign": {"agree": 9, "disagree": 0}, "on_each_pair's_order": {"agree": 23, "disagree": 5, "too_close_to_tell": 8}, "mean_difference": -41.8, "mean_absolute_difference_as_percent_of_the_mean_size": 15.7, "mean_absolute_difference_in_changes_between_members_as_percent_of_their_mean_size": 44.7}, "ωB97M(2) against ωB97M-V": {"on_each_member's_sign": {"agree": 9, "disagree": 0}, "on_each_pair's_order": {"agree": 33, "disagree": 0, "too_close_to_tell": 3}, "mean_difference": -2.17, "mean_absolute_difference_as_percent_of_the_mean_size": 1.6, "mean_absolute_difference_in_changes_between_members_as_percent_of_their_mean_size": 12.7}, "CCSD(T) against ωB97M-V": {"on_each_member's_sign": {"agree": 9, "disagree": 0}, "on_each_pair's_order": {"agree": 25, "disagree": 2, "too_close_to_tell": 9}, "mean_difference": -10.6, "mean_absolute_difference_as_percent_of_the_mean_size": 5.4, "mean_absolute_difference_in_changes_between_members_as_percent_of_their_mean_size": 47.6}}}]}